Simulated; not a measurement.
{"formula": "BaAu2GeSe2S2", "space_group": "C2", "property": "band gap", "method": {"name": "HSE06, without phonons or spin–orbit coupling, but for the values that name the coupling", "program": "dft", "known_error": "In our tests on 150 semiconductors to which it gave 1 to 4 eV, HSE06 missed the measured gap by 0.3 eV on average, and was up to about 1 eV too narrow in ionic ones."}, "notes": ["The change that spin–orbit coupling makes to the gap is from HSE06 made self-consistent with it.", "Coordinates of k are in the reciprocal axes of the conventional cell."], "structure": {"cell": {"a": 10.296, "b": 7.807, "c": 6.536, "beta": 127.5}, "sites": [["Ba", "2a", 0, 0, 0], ["Au", "4c", 0.1781, 0.4825, 0.16], ["Ge", "2b", 0, 0.487, 0.5], ["Se", "4c", 0.1684, 0.6654, 0.4557], ["S", "4c", 0.1619, 0.3191, 0.8477]], "relaxed_in": "r²SCAN+rVV10", "starting_structure": "a calculated one from the Open Quantum Materials Database"}, "values": {"band_gap_eV": 1.42, "gap_type": "direct", "valence_top_at": "zone-boundary point k = (1, 0, 0)", "conduction_bottom_at": "zone-boundary point k = (1, 0, 0)", "least_direct_gap_eV": 1.42, "band_gap_with_spin_orbit_eV": 1.38, "least_direct_gap_with_spin_orbit_eV": 1.38}, "ground_state": {"method": "r²SCAN+rVV10", "program": "dft", "energy_above_hull_meV_per_atom": 29, "band_gap_eV": 0.93, "band_gap_with_spin_orbit_eV": 0.89, "magnetic_order": "none"}, "run_times": {"this_property": ["HSE06 single point with band energies, 2 runs (8 atoms, bands at 1 k-point): 19 s (3×3×3 k-mesh) and 36 s (80 k-points) on 16 vCPUs (AMD EPYC).", "HSE06+SOC single point with band energies (8 atoms, 3×3×3 k-mesh, bands at 1 k-point): 2.5 min on 16 vCPUs (AMD EPYC).", "Together these used 54 vCPU-minutes."]}}